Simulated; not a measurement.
{"formula": "K4AmNb5O15", "space_group": "C2/m", "property": "Bader charges", "method": {"name": "r²SCAN, with Bader's analysis of the density", "program": "our DFT code", "known_error": "In our tests on over 100 crystals, our DFT code's and VASP's mean charges of an element differed by 0.01 e in the median, and by about 0.3 e at most, in perchlorates, where our DFT code's match a calculation with all the electrons."}, "notes": ["A Bader charge is not an oxidation state: in a salt it's usually smaller, and in an alloy it also counts how the atoms share the space.", "Our own script averages the atoms' charges, and gives any maximum of the density on a bond between two like atoms of a non-metal or metalloid to those atoms.", "Electrons between the atoms, as in an electride, count as an atom's unless the density has a maximum there.", "The values leave out spin–orbit coupling.", "The remaining notes are on the crystal's structure and ground state.", "Nearly all the compounds of Am from which the hull is built are copies of like elements' compounds, so a missing competing phase is likelier than usual.", "A partly filled 5f shell has several states in r²SCAN, and a calculation can end in one that is up to 0.1 eV per atom above the lowest, with another gap and another ranking of the magnetic orders. In our tests against measurement, r²SCAN bound trivalent americium too weakly, by about 0.8 eV for each Am atom, and tetravalent by 0.4. So it can make americium divalent where it really isn't.", "The ground state's moments on americium are the spins alone, without the orbital moments that spin–orbit coupling brings. In trivalent americium, the usual kind, the orbital moment cancels the spin, so americium may really have no moment.", "r²SCAN puts the filled 5f levels of americium too high and the empty ones too low, which can close a gap, and then makes its magnetic order unreliable.", "Without a U, r²SCAN can turn an insulating oxide or halide with moments into a metal.", "r²SCAN can give a metal moments that are too large, or that the real one lacks, and can choose the wrong order."], "caution": "The crystal's structure or ground state is in some doubt; see the notes after the results.", "values": {"mean_charges_e": {"K": 0.84, "Am": 1.82, "Nb": 2.78, "O": -1.27}, "mean_basin_volumes_Å3": {"K": 15.7, "Am": 18.8, "Nb": 9.2, "O": 12.9}}, "structure": {"cell": {"a": 16.983, "b": 5.664, "c": 6.935, "beta": 105.76}, "sites": [["K", "4i", 0.2008, 0, 0.7998], ["K", "4i", 0.3998, 0, 0.5967], ["Am", "2a", 0, 0, 0], ["Nb", "2c", 0, 0, 0.5], ["Nb", "4i", 0.2009, 0, 0.3028], ["Nb", "4i", 0.3988, 0, 0.0989], ["O", "2b", 0, 0.5, 0], ["O", "4f", 0.25, 0.25, 0.5], ["O", "4i", 0.0984, 0, 0.3949], ["O", "4i", 0.2994, 0, 0.197], ["O", "8j", 0.0486, 0.2455, 0.7062], ["O", "8j", 0.1459, 0.2452, 0.099]], "relaxed_in": "r²SCAN", "starting_structure": "a guess, made by putting other elements into another crystal's structure, with its cell estimated from like compounds, by learned potentials and a fit to DFT's volumes"}, "ground_state": {"method": "r²SCAN", "program": "our DFT code", "energy_above_hull_meV_per_atom": 0, "magnetic_order": "ferromagnetic", "kind_of_order_is_decided_in_this_method": false}, "notes_on_the_results": {"notes": ["The remaining notes are on the crystal's structure and ground state.", "The magnetic order is undecided, since the lowest states are too close to rank with confidence.", "Spin–orbit coupling takes the ground state's density of states at the Fermi level from 0.18 to 0.26 per eV per atom."]}, "run_times": {"this_property": ["Our DFT code, r²SCAN single point with Bader charges (25 atoms, 324 k-points, spin-polarised): 2.7 min on 16 vCPUs (Intel Xeon)."]}}